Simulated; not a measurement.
{"property": "XPS core-level shifts at a defect", "host": "monoclinic HfO₂", "formula": "HfO2", "space_group": "P2_1/c", "defect": "Al on a site of Hf next to S on a site of O", "symbol": "Al_Hf–S_O(+3)", "charge": 3, "series": ["Core-level shifts of Al in monoclinic HfO₂", "Core-level shifts of S in monoclinic HfO₂", "Core-level shifts of the host's atoms around a guest on a site of Hf next to S on a site of O in monoclinic HfO₂"], "method": "Every value is calculated by DFT, and not measured, in the plane-wave PAW program VASP 6.6.1. The cell has 144 sites, on a lattice from r²SCAN in our DFT code, with one mean-value k-point, a cutoff of 410 eV and the PAW files Al_GW, Hf_sv_GW, O and S_GW. The start is the lowest state of this charge in an earlier search of many sites, shapes and spins, in r²SCAN and HSE06. Its relaxation is in the meta-GGA r²SCAN, as a closed shell. That state's bonds, charges and core levels are used to choose at most three atoms, within 5.5 Å of the defect. On that structure, r²SCAN, the screened hybrid HSE06 and the GGA PBEsol give each one's binding energy as the difference of two total energies (ΔSCF), without and with a whole core hole. Its electron leaves the cell, the valence electrons relax, and the atoms and the other core electrons are held. The hole has no spin, and there is no spin–orbit coupling. Such an energy holds a constant of the PAW file, so only its shift is given, from a reference in the same supercell. Our own code aligns each cell with the perfect one by its far atoms' core levels, and takes out the potential of a charged defect's images, as Kumagai and Oba's point charges (Phys. Rev. B 89, 195205) in the crystal's calculated static permittivity. Bader charges are from critic2, with the smooth valence density summed in the whole density's basins, so they can differ from all-electron ones. The warm-ups start from neutral atoms' density, which in a charged cell draws a harmless warning from VASP's mixer (BRMIX).", "definitions": "A positive shift is to a higher binding energy. It's that between two peaks of one sample, with one Fermi level, in the limit of few defects. A defect that moves the Fermi level also moves all the peaks together, which isn't counted. A charged defect's own potential is counted, with no screening by free carriers or by a nearby defect of the other sign. The initial-state part is from the Kohn–Sham core level in the ground state, and the screening part is the rest, which is negative where the electrons screen the hole better than at the reference. The final state is the one that an SCF with a closed shell reached, and there are no satellites, widths or intensities. Few atoms lie beside a dilute defect, so a shift doesn't show that its peak could be seen. A small v is a vacancy.", "lab_check": "This method missed its lab check, whose mark was a mean miss of 25%. On 36 shifts of a host's atom with one or two known bonds changed, r²SCAN's mean miss was 0.63 eV, or 56% of the measured shifts' mean size (59% in HSE06 and 52% in PBEsol). Of the 34 that were measured at 0.3 eV or more, it gave 33 the right sign and 1 almost no shift, but it gave the smaller shift of Si–H in silicon the wrong sign. All are lines of O, C, Si, Ge or As, so no metal's line was checked, and none was measured at a lone defect in a bulk crystal. They are of the same bond at a surface, at an interface or in a film, where its strain, screening and charge differ. Our shift was too large in 13 of the 14 where our defect was charged (mostly O–H), and too small in 15 of the 22 where it was neutral. On 6 shifts between two forms of a guest, mostly in heavily doped or implanted samples, r²SCAN's mean miss was 2.55 eV (89%), with every sign right. Most of that miss is from two shifts in SiO₂ between forms of opposite charge, which it made about 2.5 times too large.", "known_error": "In our tests in r²SCAN, a cell about twice as large moved 35 shifts at 16 charged defects by a mean 0.02 eV (1.5% of their mean size) and at most 0.08, and 12 shifts at 6 neutral ones by a mean 0.04 eV (6%) and at most 0.15, at a deep defect in silicon. A cutoff of 600 eV with harder PAW files for the light elements moved 20 shifts by a mean 0.01 eV (0.7%). Like atoms' core levels in the perfect cells differ by up to 0.04 eV, and mostly by under 0.01, so a shift of under 0.1 eV means little. Searching 61 defects again, with three times the random moves, found a lower state at 7 of their 183 stable charges (4%).", "notes": ["In our tests on a few gas molecules, the frozen core of this PAW file for Al put two Al 2p shifts a mean 0.15 eV (12%) off all-electron ΔSCF's in PySCF.", "In our tests on a few gas molecules, the frozen core of this PAW file for S made S 2p shifts about 6% larger than all-electron ΔSCF's in PySCF.", "In our tests on a few gas molecules, this PAW file for Hf, with its frozen core, made Hf 4f shifts from the HfO₂ molecule's line about 0.3 eV (19%) larger than all-electron ΔSCF's in PySCF."], "lines": [{"line": "Al 2p", "atom": "Al1", "which": "the defect's own Al", "neighbours_in_r²SCAN": "5 O at 1.83 to 2.00 Å, 1 S at 2.30 Å and 2 Hf at 2.76 to 2.83 Å", "Bader_charge_in_r²SCAN_e": 2.48, "against": "the line of Al_Hf(-1) in the same crystal", "shift_eV": {"r²SCAN": 0.18, "HSE06": 0.19, "PBEsol": 0.19}, "agreement_between_methods": "The three methods agree on the sign. They span 0.01 eV, or 5% of their mean size.", "parts_in_r²SCAN_eV": {"initial_state": 0.33, "screening": -0.15}, "alignment_and_images_included_in_r²SCAN_eV": 0.82, "reference_sites_in_r²SCAN": [{"neighbours": "6 O at 1.85 to 2.12 Å", "Bader_charge_e": 2.52}]}, {"line": "S 2p", "atom": "S2", "which": "the defect's own S", "neighbours_in_r²SCAN": "2 O at 1.57 to 1.61 Å, 1 Al at 2.30 Å and 2 Hf at 2.68 to 3.32 Å", "Bader_charge_in_r²SCAN_e": 1.14, "against": "the line of S_O(0) in the same crystal", "shift_eV": {"r²SCAN": 6.02, "HSE06": 6.15, "PBEsol": 5.63}, "agreement_between_methods": "The three methods agree on the sign. They span 0.52 eV, or 9% of their mean size.", "parts_in_r²SCAN_eV": {"initial_state": 5.6, "screening": 0.42}, "alignment_and_images_included_in_r²SCAN_eV": 0.48, "reference_sites_in_r²SCAN": [{"neighbours": "5 Hf at 2.37 to 3.18 Å and 8 O at 2.68 to 3.00 Å", "Bader_charge_e": -1.11}]}, {"line": "Hf 4f", "atom": "Hf11", "which": "the Hf whose bonds the defect changes most, or one of several such, which is on or near a site of its own, 2.3 Å from the nearest part of the defect", "neighbours_in_r²SCAN": "6 O at 2.02 to 2.23 Å and 1 S at 2.68 Å", "Bader_charge_in_r²SCAN_e": 2.58, "against": "the line of Hf in the perfect crystal", "shift_eV": {"r²SCAN": 0.67, "HSE06": 0.72, "PBEsol": 0.63}, "agreement_between_methods": "The three methods agree on the sign. They span 0.09 eV, or 13% of their mean size.", "parts_in_r²SCAN_eV": {"initial_state": 0.74, "screening": -0.07}, "alignment_and_images_included_in_r²SCAN_eV": 0.52, "reference_sites_in_r²SCAN": [{"neighbours": "7 O at 2.04 to 2.25 Å", "Bader_charge_e": 2.65}]}], "structure_in_r²SCAN": {"shape": "One Al lies between the sites, with 5 O at 1.83 to 2.00 Å, 1 S at 2.30 Å and 2 Hf at 2.76 to 2.83 Å. One S lies between the sites, with 2 O at 1.57 to 1.61 Å, 1 Al at 2.30 Å and 2 Hf at 2.68 to 3.32 Å. A 7-fold site of Hf is empty, 1.27 Å from the Al and 1.03 Å from the S. A 3-fold site of O is empty, 3.13 Å from the Al and 1.43 Å from the S. The two empty sites are 2.05 Å apart. Those two atoms are 2.30 Å apart. The empty site of O is of kind 2 of 2, which has 3 Hf at 2.04 to 2.14 Å in the perfect crystal.", "largest_force_eV_per_Å": 0.02, "triplet_above_the_closed_shell_at_this_structure_and_k_point_eV": 4.12, "nearest_and_most_shifted_atoms": {"columns": "atom, x, y and z (Å from the defect's middle), Bader charge (e), and initial-state shift (eV; Al 2p, Hf 4f, O 1s and S 2p) from its own site in the perfect crystal, or for one of the defect's own atoms from its reference", "rows": ["Al1 -1.612 0.085 -0.258 +2.48 +0.33", "S2 0.619 0.431 0.171 +1.14 +5.60", "O3 0.955 1.662 -0.739 -1.31 +2.73", "O4 0.533 1.018 1.664 -1.27 +2.83", "O5 -1.983 1.424 0.939 -1.45 +0.61", "O6 -1.180 -1.198 -1.506 -1.43 +0.40", "O7 -1.598 1.297 -1.673 -1.45 +0.65", "O8 -1.520 -1.256 1.110 -1.41 +0.50", "O9 -3.486 -0.560 -0.027 -1.42 +0.97", "Hf10 2.642 -2.455 -0.618 +2.62 +0.81", "Hf11 2.263 -0.133 2.213 +2.58 +0.74", "O12 3.479 -1.290 1.013 -1.36 +1.07", "O13 1.709 -1.504 -2.241 -1.30 +0.72", "O14 0.933 -1.575 2.701 -1.30 +0.78", "O15 0.786 -3.274 -0.712 -1.30 +0.68", "Hf16 -2.640 -2.462 -0.571 +2.64 +0.52", "Hf17 0.019 2.425 -2.707 +2.68 +0.83", "Hf18 -0.873 2.508 2.545 +2.68 +0.81", "O19 3.605 -3.844 -1.746 -1.32 +0.88"]}, "references": {"Al_Hf(-1)": "One Al lies on a 7-fold site of Hf, with 6 O at 1.85 to 2.12 Å.", "S_O(0)": "One S lies 0.70 Å from a 3-fold site of O, with 4 Hf at 2.37 to 3.05 Å and 8 O at 2.68 to 3.00 Å. The site of O that holds S is of kind 2 of 2, which has 3 Hf at 2.04 to 2.14 Å in the perfect crystal."}, "primitive_cell_Å": ["5.1136 0.0000 -0.0068", "0.0000 5.1816 0.0000", "-0.8647 0.0000 5.2237"], "supercell_matrix": [[-1, 2, -1], [1, 2, 1], [2, -1, -1]], "nearest_image_Å": 12.4}, "run_times": ["r²SCAN relaxation in VASP, with core levels and a triplet's single point, 3 runs (144 atoms): 535 to 940 s each on 16 vCPUs (AMD EPYC).", "r²SCAN relaxation of the perfect cell in VASP, with core levels and Bader charges (144 atoms): 341 s on 16 vCPUs (AMD EPYC).", "r²SCAN single point in VASP, and its Bader charges in critic2, 4 runs (144 atoms): 180 to 348 s each on 16 vCPUs (AMD EPYC, Intel Xeon).", "r²SCAN single points without a core hole and with each, in VASP, from a semilocal warm-up, 5 runs (144 atoms): 285 to 968 s each on 16 vCPUs (AMD EPYC, Intel Xeon).", "HSE06 single point without a core hole, in VASP, from a semilocal warm-up, 4 runs (144 atoms): 1,096 to 2,160 s each on 16 vCPUs (AMD EPYC, Intel Xeon).", "HSE06 single point with a core hole, in VASP, from a semilocal warm-up, 8 runs (144 atoms): 1,254 to 1,940 s each on 16 vCPUs (AMD EPYC, Intel Xeon).", "PBEsol single points without a core hole and with each, in VASP, from a semilocal warm-up, 5 runs (144 atoms): 185 to 549 s each on 16 vCPUs (AMD EPYC, Intel Xeon).", "PBEsol single point without a core hole, in VASP, from a semilocal warm-up (144 atoms): 222 s on 16 vCPUs (AMD EPYC)."]}